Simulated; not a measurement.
{"formula": "CaMgAgZn2", "space_group": "Imm2", "property": "optical response and colour of a metal", "method": {"name": "r²SCAN", "program": "dft", "known_error": "In our tests on 21 metals, its reflectance near 633 nm missed the measured one by 4 percentage points in the median, but by 19 to 28 in copper, TiN and AuAl₂, and in an earlier test by 38 in VN."}, "notes": ["The spectrum is that of independent particles, without local fields or spin–orbit coupling. The free electrons' damping isn't calculated, but taken as 0.1 eV. The transitions between bands are smeared by 0.1 eV, and their lifetimes, which would smooth peaks and dips, are left out.", "A reflectance is a flat surface's at normal incidence, and the colour is that of its mirror reflection in daylight. They and ε are means over polarisations. The film is free-standing and has that mean ε, and the sunlight is AM1.5G. The sphere is far smaller than the wavelength, and a value for a range is a mean over photon energy.", "r²SCAN puts the filled d bands of Ag too high, so any transitions from them begin too low, in a true metal by some tenths of an eV.", "The lowest plasmon is taken as the first energy at which ε₁ rises through zero with an ε₂ under 2, or under 5 if that zero is sharp. The strongest peak of energy loss can lie far higher. Over 8 eV ε₁ often grazes zero, so the plasmon can be many eV wide, and another zero could have counted. Its energy hasn't been tested against measurement."], "values": {"unscreened_plasma_energy_of_free_electrons_eV": 6.71, "least_unscreened_plasma_energy_over_polarisations_eV": 6.61, "polarisation_of_plasmon_and_onset": "none, as they are those of the mean ε", "lowest_plasmon_eV": 10.74, "interband_onset_eV": null, "reflectance_percent": {"450 nm": 68, "550 nm": 80, "633 nm": 87, "650 nm": 87}, "permittivity_at_633_nm": {"ε1": -19, "ε2": 6.3}, "interband_ε2": {"0.5 eV": 78, "0.75 eV": 32, "1 eV": 22, "1.25 eV": 21, "1.5 eV": 23, "2 eV": 5.3, "3 eV": 4.7, "5 eV": 2.9}, "plasmonic_quality_−ε1/ε2_at_633_nm": 3.0, "colour_CIELAB": {"L*": 91, "a*": 3, "b*": 10, "C*": 10}, "sunlight_absorbed_by_an_opaque_piece_percent": 20, "daylight_through_a_10_nm_film_percent": 43, "width_of_hyperbolic_range_eV": 0.0, "absorption_of_a_small_sphere_in_water_um2_per_um3": {"400 to 700 nm": 26, "700 to 1350 nm": 2.5}, "mean_interband_ε2_from_800_to_2500_nm": 30}, "structure": {"cell": {"a": 4.191, "b": 4.118, "c": 12.054}, "sites": [["Ca", "2a", 0, 0, 0], ["Mg", "2b", 0, 0.5, 0.2525], ["Ag", "2a", 0, 0, 0.6102], ["Zn", "2a", 0, 0, 0.3966], ["Zn", "2b", 0, 0.5, 0.7633]], "relaxed_in": "r²SCAN", "starting_structure": "a calculated one from the Alexandria database"}, "ground_state": {"method": "r²SCAN", "program": "dft", "energy_above_hull_meV_per_atom": 70, "magnetic_order": "none"}, "notes_on_the_results": {"notes": ["The free electrons' plasma energy is 6.71 eV (6.9 along a, 6.6 along b and 6.6 along c). With the transitions between bands, the lowest plasmon lies at 10.74 eV, where the mean ε₁ rises through zero and ε₂, with the free electrons' part, is 0.64.", "Up to 8 eV, the mean ε₂ of the transitions between bands has local peaks of 6.2 at 2.5 eV and 6.1 at 3.5 eV. It is already over 1 at 0.3 eV, the lowest energy that is looked at, so no onset is given. A clear window, in which it stays under 1 just above the plasmon, is looked for only where the plasmon lies under 5 eV.", "At 633 nm, depending on the polarisation, it reflects 88% along a, 84% along b and 89% along c, a contrast of 5 points.", "The absorption of a small sphere of it in water has no strong, clear peak between 0.5 and 5 eV, but rises to 149 μm² per μm³ by 5 eV. The sphere's plasmon needs ε₁ near −3.5 and a small ε₂."]}, "run_times": {"this_property": ["r²SCAN single point with independent-particle optics (5 atoms, 576 k-points, 70 bands, k·p interpolation between the k-points): 88 s on 4 vCPUs (AMD EPYC)."]}}